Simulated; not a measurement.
{"formula": "CaAgSn2", "space_group": "Cmcm", "property": "relaxed structure and formation energy", "method": {"name": "r²SCAN", "program": "dft", "known_error": "On alloys and other crystals with few anions or none in our tests, it missed measured formation enthalpies by 0.05 eV per atom and volumes by 1.5% on average. Its competing phases and elements may have used any of our builds. Put on one zero, their energies agreed within 0.13 meV per atom in nine of ten, but about one magnetic run in fifty ended in another state."}, "notes": ["A learned potential took the relaxation's first steps, and DFT finished it. No distortion of lower symmetry was looked for, except any that an order of spins or orbitals brings, so the crystal may be unstable against one.", "The values with spin–orbit coupling rest on a further run, with no atom moved. All the others leave it out.", "The hull is built from a list of measured and predicted phases of these elements, in the same method. Most of those were relaxed by a learned potential and then loosely by DFT, which in a few left the potential's cell as it was.", "In our tests the cohesive energies of 22 transition metals missed by 0.4 eV per atom on average, and a compound carries its elements' errors in proportion.", "The states at the Fermi level are averaged over about 0.1 eV.", "A label such as Sn1 counts that element's sites, in the structure's order.", "The formation energy is relative to fcc Ca, fcc Ag and grey Sn.", "r²SCAN puts grey tin, the reference for Sn, about 0.1 eV per atom too far below white tin, the metal (against the real difference in Mehl et al., arXiv:2010.07168). So a metal's formation energy can be about 0.1 eV too high for each Sn atom, as our fit to measured intermetallics also finds, with a wide scatter. That changes its energy above the hull only where elemental Sn is a competing phase."], "values": {"formation_energy_eV_per_atom": -0.359, "energy_above_hull_meV_per_atom": 65, "cohesive_energy_eV_per_atom": 3.23, "band_gap_eV": 0.0, "states_at_fermi_level_per_eV_per_atom": 0.3, "unenhanced_sommerfeld_coefficient_mJ_per_K2_per_mol_of_atoms": 0.7, "density_g_per_cm3": 6.04, "volume_Å3_per_atom": 26.49, "magnetic_order": "none", "formation_energy_with_spin_orbit_eV_per_atom": -0.36, "band_gap_with_spin_orbit_eV": 0.0, "states_at_fermi_level_with_spin_orbit_per_eV_per_atom": 0.3, "dimensions_of_bonding": 3, "is_polar": false, "nearest_neighbours_Å": {"Ag–Sn": 2.64, "Ca–Sn": 3.45}, "neighbours": {"Ca": "10 Sn at 3.45 to 3.87 Å and 4 Ag at 3.47 Å", "Ag": "5 Sn (1 at 2.64 and 4 at 2.84 Å) and 4 Ca at 3.47 Å", "Sn1": "1 Ag at 2.64 Å, 2 Sn at 2.77 Å and 6 Ca (4 at 3.45 and 2 at 3.74 Å)", "Sn2": "4 Ag at 2.84 Å, 4 Sn at 3.20 Å and 4 Ca (2 at 3.75 and 2 at 3.87 Å)"}, "lowest_mixture_of_other_formulas": [{"formula": "CaAgSn", "space_group": "Imm2", "share_of_atoms": 0.75, "formation_energy_eV_per_atom": -0.566, "structure_is_by_analogy": true}, {"formula": "Sn", "share_of_atoms": 0.25}], "energy_above_that_mixture_meV_per_atom": 65}, "structure": {"cell": {"a": 4.595, "b": 20.763, "c": 4.442}, "sites": [["Ca", "4c", 0, 0.1022, 0.25], ["Ag", "4c", 0, 0.3326, 0.25], ["Sn", "4c", 0, 0.4599, 0.25], ["Sn", "4c", 0, 0.7523, 0.25]], "relaxed_in": "r²SCAN", "before_relaxation": {"source": "a calculated one from the Open Quantum Materials Database", "space_group": "Cmcm", "cell": {"a": 4.517, "b": 20.827, "c": 4.577}, "sites": [["Ca", "4c", 0, 0.1041, 0.25], ["Ag", "4c", 0, 0.3336, 0.25], ["Sn", "4c", 0, 0.4612, 0.25], ["Sn", "4c", 0, 0.7486, 0.25]]}}, "notes_on_the_results": {"notes": ["Another structure of this formula, one from Alexandria in space group I4/mmm, lies 12 meV per atom above the crystal.", "No moments survive from a start with parallel spins."]}, "run_times": {"relaxation_and_ground_state": ["The learned potential PET-MAD, first guess at the structure, which DFT may not use (8 atoms): 17 s on 4 vCPUs (AMD EPYC).", "r²SCAN single point, 4 runs (8 atoms): from 12 s (168 k-points, light settings) to 26 s (432 k-points) on 4 vCPUs (Intel Xeon), summing to 70 s.", "r²SCAN relaxation, 2 runs (8 atoms, 6 steps): 10 s (216 k-points) and 32 s (432 k-points) on 16 vCPUs (Intel Xeon).", "r²SCAN single point with band energies (8 atoms, 200 k-points, bands at 207 k-points): 13 s on 16 vCPUs (Intel Xeon).", "r²SCAN single point with density of states (8 atoms, 100 k-points, 800-point k-mesh for the density of states): 13 s on 16 vCPUs (Intel Xeon).", "r²SCAN+SOC single point with density of states (8 atoms, 100 k-points, 800-point k-mesh for the density of states): 25 s on 16 vCPUs (Intel Xeon).", "Together these used 31 vCPU-minutes."]}}